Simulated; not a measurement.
{"case": "N in place of C at the interface of Ti(0001) on 4H-SiC(0001)", "method": "The results below are calculated by density functional theory, and not measured. Each follows the name of its functional. The learned potential PET-MAD relaxed 63 starting structures. From its lowest and displacements of the best, r²SCAN in our DFT code (PAW, 500 eV, Gaussian smearing of 0.1 eV) relaxed 13 to 0.02 eV/Å on a shifted 4×4 k-mesh, and gave the listed sites' values on 8×8. The slab has a dipole correction. Its two ends are held, at the distance that PET-MAD's relaxation or else the clean cell gave, unless r²SCAN's stress across it was over 0.3 GPa and so reset that. HSE06, also in our DFT code, ran on the whole cell at r²SCAN's structures. Its value is its difference from r²SCAN on 5×5, added to r²SCAN's. Taking that on 4×4 instead moves the energies and shifts that are given by up to 0.02 eV. For 3 of HSE06's sites our DFT code warned that a state with a gap or unpaired electrons might lie lower, which wasn't pursued. Band edges are the bulk crystal's in the same functional, placed in the cell by the potential at its atoms. For the lower density, only each region's lowest site, and any undistorted rival of a distorted one, were relaxed again by r²SCAN in a wider cell, with spin where they had it and values on 3×3. The meshes leave a change of under about 0.03 eV between the densities unresolved. A site has spin only where a moment is given. Nothing has spin–orbit coupling.", "check_against_measurements": "Too few measurements were found to check this method on compounds: r²SCAN missed 5 measured shifts of the barrier, all but one by hydrogen at an unknown density, by 0.06 eV (root mean square), against 0.14 eV for guessing no change. At contacts on Si and Ge the same method failed its checks of both segregation energies and shifts. No measurement tested a segregation or partition energy at a contact on a compound, which site is lowest, the barriers themselves, or any value in HSE06 or at the lower density.", "numerical_checks": "In 24 cases at contacts, r²SCAN single points in VASP came within 0.08 eV of our DFT code's for one segregation energy each and any shift, and a finer k-mesh moved those by up to 0.04 eV. A longer search found no lower site for that energy but for a form of Se in Si that only a dense sheet can take. A slab thinner by a fifth moved four dopants' energies at one contact by up to 0.07 eV from the semiconductor's interior and 0.13 eV from the metal's.", "limits": "This is one ordered interface at 0 K, with one dopant atom in each cell. It has no steps, dislocations, vacancies, clusters or second phases, which can dominate a real sample, and nothing tests whether so much of the dopant would dissolve.", "interface": "Calculated figures here are r²SCAN's, unless another method is named. Ti (hcp, space group P6_3/mmc, with a = 2.93 and c = 4.64 Å before straining) is laid with its (0001) face on 4H-SiC(0001), and its [1 0 −1 0] direction along the semiconductor's [1 0 −1 0]. The semiconductor has r²SCAN's own lattice, and the contact is strained to fit it, by +4.9% both along that direction and across it. That leaves it under a mean tension of 5.9 GPa, which a relaxed film lacks. That stress lowers a dopant's energy inside the contact by about 0.18 eV for each 5 Å³ that it adds, and does the opposite for one that shrinks the crystal. This orientation was picked because it fits a small cell, and needn't be the one in which a real film grows. The 4H-SiC ends in a plane of 4 Si. The next plane has 4 Ti, and the one over it 4 Ti. The bonds from the semiconductor to the contact, up to 1.2 times the sum of the covalent radii, are 12 Si–Ti of 2.66 Å and 4 C–Ti of 2.61 Å. The slab has 23 Å of the semiconductor under 16 Å of the contact. The contact's far face is held on the strained crystal's sites, and is covered by 4 hydrogen atoms, since it turned magnetic when bare. Hydrogen closes every bond of the semiconductor's far face. A thick or doped crystal would screen the semiconductor's polarisation, but this slab doesn't, so an electron's energy falls by 0.025 eV for each Å of depth. The learned potential PET-MAD searched over where the contact begins and how the two lie, with single atoms of Ti added or removed, and r²SCAN relaxed 3 of its lowest structures. The lowest of those was taken. Short anneals with that potential then found no lower arrangement of the same atoms. The search may have missed a lower structure, and kept only abrupt ones, so any mixing or further reaction of the two crystals is left out. The structure wasn't compared with a measured one.", "definitions": "The segregation energy is that of the cell with N on the lowest site found at the interface, less that with it on the lowest found in one side's interior, both in place of C. It is negative where the dopant prefers the interface, which reaches from about 4.3 Å under the boundary to 4.3 Å over it. The boundary is the height at which 4H-SiC, below, meets Ti. The energies in sites count from that lowest site at the interface. Every cell is neutral and has one dopant, so in an interior too the dopants form a sheet. Its carriers can pass to the other side, 1 to 2 nm away, so that reference isn't a bulk crystal's at a set Fermi level. The shift is the doped cell's barrier for electrons less the clean cell's, from the electrostatic potential at the deep atoms of each side, so that it includes any band bending in the first 1 to 2 nm. The barrier for holes changes by as much the other way. A barrier lies between the Fermi level and a band edge of bulk 4H-SiC, and is negative where the Fermi level is in that band. It wasn't tried in place of Si or Ti or as an interstitial, where it may lie lower.", "warnings": ["Some of these results are doubtful; see the notes after them."], "dopant_density_in_1e14_per_cm2": 3.05, "segregation_energy_eV": {"from the interior of 4H-SiC": {"r2SCAN": -0.95, "HSE06": -0.95}}, "electron_barrier_shift_eV": {"r2SCAN": -0.4, "HSE06": -0.46}, "lowest_site_at_the_interface": {"relaxed_in": "r2SCAN", "place": "the second atomic layer of 4H-SiC", "sort": "in place of C", "height_over_the_boundary_A": -1.7, "neighbours": "4 Si at 1.81 to 1.93 Å", "replaces_atom": 59}, "barriers_eV": {"r2SCAN": {"clean": {"for electrons": 0.95, "for holes": 1.65}, "doped": {"for electrons": 0.55, "for holes": 2.05}}, "HSE06": {"clean": {"for electrons": 1.06, "for holes": 2.08}, "doped": {"for electrons": 0.6, "for holes": 2.54}}}, "at_a_lower_density_in_r2SCAN": {"dopant_density_in_1e14_per_cm2": 0.76, "segregation_energy_eV": {"from the interior of 4H-SiC": -0.97}, "electron_barrier_shift_eV": -0.08, "neighbours_at_the_interface": "4 Si at 1.81 to 1.89 Å"}, "sites": [{"relaxed_in": "r2SCAN", "place": "the interior of 4H-SiC", "sort": "in place of C", "height_over_the_boundary_A": -14.2, "neighbours": "4 Si at 1.90 to 1.93 Å", "replaces_atom": 37, "counts_as_the_interface": false, "energy_eV": {"r2SCAN": 1.03}, "raises_the_upper_ends_levels_against_the_lowers_by_eV": {"r2SCAN": 0.64}}, {"relaxed_in": "r2SCAN", "place": "the interior of 4H-SiC", "sort": "in place of C", "height_over_the_boundary_A": -11.7, "neighbours": "4 Si at 1.89 to 1.93 Å", "replaces_atom": 39, "counts_as_the_interface": false, "energy_eV": {"r2SCAN": 0.95, "HSE06": 0.95}, "raises_the_upper_ends_levels_against_the_lowers_by_eV": {"r2SCAN": 0.64}}, {"relaxed_in": "r2SCAN", "place": "the sixth atomic layer of 4H-SiC", "sort": "in place of C", "height_over_the_boundary_A": -6.7, "neighbours": "4 Si at 1.88 to 1.94 Å", "replaces_atom": 55, "counts_as_the_interface": false, "energy_eV": {"r2SCAN": 0.77}, "raises_the_upper_ends_levels_against_the_lowers_by_eV": {"r2SCAN": 0.6}}, {"relaxed_in": "r2SCAN", "place": "the fourth atomic layer of 4H-SiC", "sort": "in place of C", "height_over_the_boundary_A": -4.2, "neighbours": "4 Si at 1.88 to 1.93 Å", "replaces_atom": 57, "counts_as_the_interface": true, "energy_eV": {"r2SCAN": 0.48, "HSE06": 0.49}, "electron_barrier_shift_eV": {"r2SCAN": -0.67, "HSE06": -0.77}}, {"relaxed_in": "r2SCAN", "place": "the second atomic layer of 4H-SiC", "sort": "in place of C", "height_over_the_boundary_A": -1.7, "neighbours": "4 Si at 1.81 to 1.93 Å", "replaces_atom": 59, "counts_as_the_interface": true, "energy_eV": {"r2SCAN": 0.0, "HSE06": 0.0}, "electron_barrier_shift_eV": {"r2SCAN": -0.4, "HSE06": -0.46}}], "change_in_an_electrons_potential_energy": {"about": "In r²SCAN, with the dopant on that lowest site: the median over the other atoms in slices of 4 Å, against the deep atoms of 4H-SiC.", "height_over_the_boundary_A": [-24, -22, -18, -14, -10, -6, -2, 2, 7, 10, 13, 17], "eV": [-0.01, 0.0, 0.0, 0.0, 0.01, 0.0, 0.08, 0.36, 0.39, 0.39, 0.4, 0.39]}, "structures": {"about": "Cartesian positions in Å, both relaxed in r²SCAN. The doped one has the lowest site at the interface, and began from PET-MAD's relaxed structure. Atoms count from 1.", "cell": [[6.1552, 0.0, 0.0], [-3.0776, 5.3306, 0.0], [0.0, 0.0, 55.9466]], "boundary_z": 31.84, "held_atoms": [1, 2, 9, 10, 17, 18, 25, 26, 33, 34, 35, 36, 100, 101, 105, 106, 110, 111, 115, 116, 117, 118, 119, 120], "clean": ["C 6.144 0.008 7.600", "Si 1.528 4.450 8.190", "C 1.528 4.450 10.075", "Si -0.011 3.562 10.710", "C -0.011 3.562 12.601", "Si 1.528 4.450 13.229", "C 1.528 4.450 15.113", "Si 6.144 0.008 15.748", "C 4.606 2.673 7.600", "Si 3.067 1.785 8.190", "C 3.067 1.785 10.075", "Si 1.528 0.896 10.710", "C 1.528 0.897 12.601", "Si 3.067 1.785 13.229", "C 3.067 1.785 15.113", "Si 4.606 2.674 15.748", "C 3.067 0.008 7.600", "Si -1.550 4.450 8.190", "C -1.550 4.450 10.075", "Si 3.067 3.562 10.710", "C 3.067 3.562 12.601", "Si -1.550 4.450 13.229", "C -1.550 4.450 15.113", "Si 3.067 0.008 15.748", "C 1.528 2.673 7.600", "Si -0.011 1.785 8.190", "C -0.011 1.785 10.075", "Si 4.606 0.896 10.710", "C 4.606 0.897 12.601", "Si -0.011 1.785 13.229", "C -0.011 1.785 15.113", "Si 1.528 2.674 15.748", "H 6.144 0.008 6.500", "H 4.606 2.673 6.500", "H 3.067 0.008 6.500", "H 1.528 2.673 6.500", "C 6.145 0.009 17.639", "Si 1.528 4.451 18.267", "C 1.529 4.451 20.152", "Si -0.010 3.562 20.786", "C 4.606 2.674 17.639", "Si 3.067 1.785 18.267", "C 3.067 1.786 20.152", "Si 1.529 0.897 20.786", "C 3.067 0.008 17.639", "Si -1.549 4.451 18.267", "C -1.549 4.451 20.152", "Si 3.067 3.562 20.786", "C 1.528 2.674 17.639", "Si -0.011 1.785 18.267", "C -0.010 1.786 20.152", "Si 4.606 0.897 20.786", "C -0.010 3.562 22.677", "Si 1.529 4.451 23.305", "C 1.530 4.451 25.190", "Si 6.146 0.009 25.825", "C 6.147 0.009 27.717", "Si 1.531 4.451 28.342", "C 1.532 4.451 30.221", "Si -0.007 3.562 30.856", "C 4.607 0.897 22.677", "Si -0.010 1.786 23.305", "C -0.009 1.786 25.190", "Si 1.530 2.674 25.825", "C 1.530 2.674 27.717", "Si -0.008 1.786 28.342", "C -0.007 1.786 30.221", "Si 4.610 0.897 30.856", "Ti 4.614 2.675 35.059", "Ti 3.082 1.785 37.312", "Ti -1.547 4.452 32.831", "Ti 3.076 0.009 35.059", "Ti -1.534 4.451 37.312", "Ti -0.008 1.787 32.831", "C 3.068 3.562 22.677", "Si -1.549 4.451 23.305", "C -1.548 4.451 25.190", "Si 3.068 0.009 25.825", "C 3.069 0.009 27.717", "Si -1.547 4.451 28.342", "C -1.546 4.451 30.221", "Si 3.071 3.562 30.856", "C 1.529 0.897 22.677", "Si 3.068 1.786 23.305", "C 3.068 1.786 25.190", "Si 4.607 2.674 25.825", "C 4.608 2.674 27.717", "Si 3.069 1.786 28.342", "C 3.071 1.786 30.221", "Si 1.532 0.897 30.856", "Ti 1.537 2.675 35.059", "Ti 0.005 1.785 37.312", "Ti 1.531 4.452 32.831", "Ti 6.153 0.009 35.059", "Ti 1.543 4.451 37.312", "Ti 3.069 1.787 32.831", "Ti 0.003 0.012 39.539", "Ti 1.542 4.457 41.777", "Ti -0.004 0.022 43.997", "Ti 1.534 4.468 46.282", "Ti -0.005 0.026 48.515", "Ti -1.536 2.678 39.539", "Ti 3.081 1.792 41.777", "Ti -1.543 2.688 43.997", "Ti 3.073 1.803 46.282", "Ti -1.544 2.692 48.515", "Ti 3.080 0.012 39.539", "Ti -1.536 4.457 41.777", "Ti 3.073 0.022 43.997", "Ti -1.544 4.468 46.282", "Ti 3.073 0.026 48.515", "Ti 1.542 2.678 39.539", "Ti 0.003 1.792 41.777", "Ti 1.535 2.688 43.997", "Ti -0.005 1.803 46.282", "Ti 1.534 2.692 48.515", "H 3.073 3.580 49.447", "H 4.612 0.915 49.447", "H -0.005 3.580 49.447", "H 1.534 0.915 49.447"], "doped": ["C 6.144 0.008 7.531", "Si 1.528 4.450 8.121", "C 1.530 4.451 10.007", "Si -0.009 3.563 10.642", "C -0.007 3.563 12.534", "Si 1.532 4.452 13.162", "C 1.533 4.453 15.047", "Si 6.150 0.011 15.682", "C 4.606 2.673 7.531", "Si 3.067 1.785 8.121", "C 3.069 1.786 10.007", "Si 1.530 0.897 10.642", "C 1.532 0.898 12.534", "Si 3.071 1.787 13.162", "C 3.072 1.787 15.047", "Si 4.611 2.676 15.682", "C 3.067 0.008 7.531", "Si -1.550 4.450 8.121", "C -1.548 4.451 10.007", "Si 3.069 3.563 10.642", "C 3.070 3.563 12.534", "Si -1.546 4.452 13.162", "C -1.544 4.453 15.047", "Si 3.072 0.011 15.682", "C 1.528 2.673 7.531", "Si -0.011 1.785 8.121", "C -0.009 1.786 10.007", "Si 4.608 0.897 10.642", "C 4.609 0.898 12.534", "Si -0.007 1.787 13.162", "C -0.005 1.787 15.047", "Si 1.534 2.676 15.682", "H 6.144 0.008 6.431", "H 4.606 2.673 6.431", "H 3.067 0.008 6.431", "H 1.528 2.673 6.431", "C 6.152 0.011 17.574", "Si 1.535 4.454 18.202", "C 1.537 4.454 20.087", "Si -0.002 3.566 20.722", "C 4.613 2.677 17.574", "Si 3.074 1.788 18.202", "C 3.076 1.789 20.087", "Si 1.537 0.901 20.722", "C 3.074 0.011 17.574", "Si -1.542 4.454 18.202", "C -1.541 4.454 20.087", "Si 3.076 3.566 20.722", "C 1.535 2.677 17.574", "Si -0.004 1.788 18.202", "C -0.002 1.789 20.087", "Si 4.615 0.901 20.722", "C 0.000 3.566 22.614", "Si 1.539 4.455 23.242", "C 1.540 4.455 25.128", "Si 6.158 0.014 25.761", "C 6.159 0.014 27.657", "Si 1.541 4.455 28.234", "N 1.542 4.456 30.041", "Si 0.021 3.577 30.851", "C 4.616 0.901 22.614", "Si 0.000 1.790 23.241", "C 0.001 1.790 25.127", "Si 1.540 2.676 25.761", "C 1.542 2.677 27.657", "Si -0.002 1.793 28.293", "C 0.000 1.792 30.159", "Si 4.620 0.881 30.850", "Ti 4.619 2.681 35.029", "Ti 3.094 1.794 37.326", "Ti -1.532 4.475 32.821", "Ti 3.064 0.025 35.082", "Ti -1.527 4.449 37.326", "Ti 0.020 1.781 32.825", "C 3.077 3.566 22.614", "Si -1.539 4.455 23.241", "C -1.538 4.455 25.127", "Si 3.077 0.014 25.762", "C 3.079 0.014 27.657", "Si -1.536 4.450 28.294", "C -1.536 4.453 30.162", "Si 3.061 3.579 30.851", "C 1.538 0.901 22.613", "Si 3.077 1.789 23.241", "C 3.079 1.790 25.127", "Si 4.618 2.678 25.765", "C 4.619 2.679 27.653", "Si 3.085 1.793 28.294", "C 3.082 1.791 30.162", "Si 1.540 0.903 30.814", "Ti 1.545 2.650 35.085", "Ti 0.004 1.796 37.324", "Ti 1.550 4.452 32.966", "Ti 6.188 0.030 35.085", "Ti 1.551 4.456 37.337", "Ti 3.065 1.775 32.820", "Ti 0.006 0.017 39.550", "Ti 1.545 4.461 41.788", "Ti -0.002 0.025 44.003", "Ti 1.534 4.469 46.282", "Ti -0.005 0.026 48.515", "Ti -1.531 2.682 39.547", "Ti 3.081 1.796 41.782", "Ti -1.542 2.690 44.001", "Ti 3.073 1.803 46.282", "Ti -1.544 2.692 48.515", "Ti 3.089 0.015 39.550", "Ti -1.534 4.463 41.782", "Ti 3.075 0.024 44.002", "Ti -1.544 4.469 46.282", "Ti 3.073 0.026 48.515", "Ti 1.546 2.685 39.550", "Ti 0.005 1.796 41.783", "Ti 1.536 2.689 44.003", "Ti -0.005 1.803 46.282", "Ti 1.534 2.692 48.515", "H 3.073 3.580 49.447", "H 4.612 0.915 49.447", "H -0.005 3.580 49.447", "H 1.534 0.915 49.447"]}, "notes_on_the_results": {"warnings": ["The built-in field brings a band edge of 4H-SiC to r²SCAN's Fermi level deep in the doped slab, where carriers limit the shift.", "The clean cell has a built-in field, so its band edges are followed to the boundary, and in r²SCAN its barriers change by 0.02 eV for each Å by which that is placed differently.", "In r²SCAN a site about halfway to the interior of 4H-SiC differs from the like site there by −0.19 eV, so that reference depends on its depth or its neighbours."]}, "run_times": ["r²SCAN relaxation in our DFT code, 16 runs (120 atoms): 96 to 606 s each on 16 vCPUs (AMD EPYC).", "search of the dopant's sites with the learned potential PET-MAD (120 atoms): 226 s on 16 vCPUs (AMD EPYC).", "r²SCAN single point in our DFT code, 18 runs (120 atoms): 93 to 707 s each on 16 vCPUs (AMD EPYC).", "HSE06 single point in our DFT code, 8 runs (120 atoms): 177 to 607 s each on 32 vCPUs (AMD EPYC, Intel Xeon).", "r²SCAN relaxation in our DFT code, 3 runs (480 atoms): 293 to 768 s each on 32 vCPUs (AMD EPYC).", "r²SCAN single point in our DFT code, 3 runs (480 atoms): 290 to 855 s each on 32 vCPUs (AMD EPYC).", "r²SCAN band edges of a bulk crystal in our DFT code, 2 runs (8 atoms): 7 s each on 16 vCPUs (AMD EPYC).", "HSE06 band edges of a bulk crystal in our DFT code (8 atoms): 13 s on 16 vCPUs (AMD EPYC)."]}